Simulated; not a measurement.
{"material": "amorphous SiO₂/largely crystalline HfO₂ with an oxide layer of 75% Nd and 25% Mo", "family": "dipole layers between amorphous silica and largely crystalline hafnia", "design": {"dopant": "Nd", "codopant": "Mo", "share": 25}, "added_cations_1e14_per_cm2": {"Mo": 1.81, "Nd": 5.44}, "method": "Learned potentials made this structure. NEP89 quenched the two films, and PET-MAD relaxed them, and then, with every mass set to 25 u, melted the middle of the stack at 5000 K, held it at 3200 K for 4.5 ps, cooled it to 1400 K in 9 ps and then to 100 K, and relaxed it. r²SCAN in our DFT code at 500 eV (PAW, Γ point, dipole correction) then relaxed it for up to 12 steps, towards 0.12 eV/Å. Atoms tagged 0 stayed where the potentials put them, and those tagged 2 moved as one body. The undoped stacks' and crystalline oxides' values were calculated beforehand in our DFT code, with the same PAW files. A threshold shift is the vacuum step of a blank, which is the same stack with a layer of HfO₂, less this stack's. The learned potential is poor for open 4f shells, so it melted La in place of Nd, and only the DFT relaxation tells the two apart. There Nd is trivalent, with its 4f electrons held in the core, so their levels are left out of the gap.", "check_against_measurements": "This method missed its check: for six elements, differences between mean shifts were 0.32 V off, where 0.25 was allowed and predicting no change gives 0.44. That supports a large change's direction, and not its size. The other quantities are unchecked. No measured shift was compared for Mo. No measured shift was compared for Nd.", "limits": "There is no silicon channel, gate metal or fixed charge, and the layer was put at the interface by hand. The potentials have no explicit long-range electrostatics. PET-MAD's energies favour large dipoles more than r²SCAN's do, so it probably exaggerates differences between layers. The slab's free faces can set its gap. The melt's height is fixed by an assumed volume for each oxide, which the added thickness mostly repeats.", "note": "This is one small glass. Its step scatters from glass to glass by 0.6 to 1.2 V, depending on the layer, so only the mean of many is a prediction. A state's shares are as our DFT code divides it among the atoms, and another division would give other shares.", "caution": "Some of these results are doubtful; see the notes after them.", "zero_of_the_shifts": "The blank only adds HfO₂ to HfO₂, which should shift nothing, yet its vacuum step lies 0.26 ± 0.05 V from that of the stack with no layer, for an unknown cause. So the zero of these shifts is unsure by about that much, and those from the blank were mostly more negative than the measured ones.", "threshold_shift_of_all_cells_V": {"mean": -0.444, "standard_error": 0.076, "cells": 126, "mean_from_the_stack_with_no_layer": -0.181}, "r2SCAN": {"vacuum_step_hafnia_less_silica_eV": -0.087, "slab_gap_eV": 3.026, "highest_filled_state_shares": {"Si": 0.0, "O": 0.94, "Hf": 0.01, "Nd": 0.05, "Mo": 0.0}, "lowest_empty_state_shares": {"Si": 0.0, "O": 0.38, "Hf": 0.02, "Nd": 0.04, "Mo": 0.55}, "threshold_shift_V": -2.005, "largest_force_left_eV_per_angstrom": 0.603, "dopants": {"Mo": {"effective_coordination_number": 3.57, "oxygen_bond_angstrom": 1.784, "share_of_its_oxygens_on_Si": 0.0, "share_of_its_oxygens_on_Hf": 0.25}, "Nd": {"effective_coordination_number": 4.97, "oxygen_bond_angstrom": 2.36, "share_of_its_oxygens_on_Si": 0.14, "share_of_its_oxygens_on_Hf": 0.59}}, "Si_O_Si_bridges": 47, "oxygens_on_one_Si": 2, "O_O_bonds": 0}, "structure_from_the_learned_potentials": {"cell_angstrom": [10.5, 10.5, 30.0], "elements": "Si O Si Si Si O O O O Si O O Si O O O O O Si O O Si O O Si Si O Si O Si O O O O Si O O Si O Si O O O Si Si O Si Si Si O Si O O O Si O O O O O O O O Si O O O O O Si O O O Hf Hf Hf Hf Hf Hf O Hf O Hf O O O O O Hf Hf O O O O Hf O O O Hf O O O O O Hf O O O O Hf Hf Hf Hf O O O O O O O O Hf O Hf O O O Hf O O O O Hf O O O O Hf O Hf O O Hf O O Nd Nd O O O O O O O O O Mo Nd O O Nd O Nd O O Mo Nd", "tags": "11110110001110111110001100100110001001000111100100111100011001000011011112122121111121212221122221111212121121221211221111211221112211222222122211111111111111111111111", "positions_angstrom": [[9.174, 8.584, 11.882], [9.394, 10.156, 11.976], [6.32, 7.618, 11.712], [2.452, 7.567, 9.514], [8.864, 7.868, 6.453], [10.122, 2.156, 11.972], [1.724, 6.948, 10.824], [5.533, 2.681, 6.79], [7.373, 4.471, 6.15], [2.384, 2.802, 9.006], [2.476, 8.949, 12.353], [9.392, 4.071, 10.459], [5.247, 4.887, 11.875], [10.433, 10.126, 8.681], [4.66, 10.47, 10.954], [8.772, 1.207, 9.902], [9.14, 8.058, 10.354], [3.275, 1.73, 9.786], [7.958, 7.408, 9.458], [9.747, 3.645, 5.502], [7.304, 3.575, 8.594], [9.928, 2.061, 5.882], [6.119, 6.169, 12.354], [10.441, 7.89, 12.594], [4.35, 5.27, 8.91], [6.373, 3.944, 7.301], [3.113, 8.97, 9.907], [0.784, 9.171, 7.669], [3.167, 4.187, 8.791], [2.26, 4.908, 13.205], [1.09, 4.323, 12.207], [6.188, 0.344, 5.772], [8.029, 0.079, 7.617], [1.421, 7.861, 8.355], [0.208, 3.432, 11.172], [2.064, 2.247, 7.543], [4.922, 0.519, 8.124], [6.087, 2.105, 12.038], [10.311, 8.581, 6.532], [8.949, 4.845, 6.283], [3.718, 6.763, 8.99], [2.023, 6.53, 13.382], [7.637, 8.275, 12.499], [8.547, 4.488, 9.152], [4.71, 1.02, 9.7], [1.906, 10.106, 6.986], [2.13, 1.106, 6.409], [8.968, 1.132, 11.511], [5.07, 1.144, 6.624], [5.334, 5.141, 7.642], [3.742, 9.222, 11.364], [4.918, 8.329, 12.08], [5.801, 1.998, 10.403], [7.857, 5.84, 9.673], [7.746, 10.481, 6.011], [3.649, 1.097, 5.826], [9.071, 6.394, 5.778], [5.127, 4.994, 10.282], [6.212, 3.693, 12.308], [9.815, 1.931, 7.511], [0.899, 1.515, 5.411], [3.13, 0.806, 15.663], [9.45, 4.824, 7.84], [9.256, 0.728, 8.45], [8.181, 7.773, 7.938], [7.981, 8.925, 5.572], [3.771, 4.756, 12.542], [7.554, 1.392, 12.251], [8.751, 1.072, 5.294], [1.517, 7.627, 12.31], [6.556, 7.896, 10.136], [1.088, 3.006, 9.903], [1.765, 1.014, 20.988], [7.07, 9.142, 24.277], [5.379, 7.529, 19.183], [8.82, 6.558, 23.178], [5.317, 1.306, 23.175], [3.733, 5.073, 20.551], [5.318, 6.556, 23.179], [10.398, 6.474, 18.938], [7.054, 5.026, 20.546], [10.222, 9.575, 15.571], [8.805, 2.447, 19.402], [1.864, 5.924, 20.97], [1.817, 10.437, 24.646], [5.289, 1.044, 21.018], [0.073, 5.149, 22.699], [10.454, 1.141, 19.014], [0.069, 9.145, 24.278], [1.818, 6.556, 23.182], [0.065, 10.399, 22.694], [3.512, 0.801, 19.006], [3.268, 3.257, 19.85], [3.566, 10.394, 22.691], [0.069, 3.892, 24.28], [7.07, 2.419, 22.888], [1.816, 2.743, 24.703], [5.374, 6.363, 21.077], [8.745, 7.723, 19.416], [5.156, 2.131, 17.402], [8.845, 6.409, 21.058], [8.82, 7.994, 24.705], [8.724, 2.61, 17.397], [5.318, 10.435, 24.648], [7.019, 10.216, 20.575], [0.07, 7.675, 22.887], [0.399, 3.694, 19.232], [8.832, 1.116, 21.055], [8.816, 10.435, 24.652], [3.41, 9.996, 20.551], [8.82, 1.307, 23.177], [3.569, 9.142, 24.276], [0.007, 10.26, 20.538], [1.818, 7.996, 24.706], [5.288, 9.063, 20.627], [5.599, 4.788, 16.447], [7.07, 10.392, 22.692], [3.568, 7.668, 22.89], [7.119, 1.181, 19.177], [5.368, 7.828, 17.238], [1.574, 8.978, 20.39], [5.259, 2.333, 19.392], [0.068, 2.427, 22.885], [1.864, 2.162, 18.969], [6.757, 10.386, 15.985], [7.07, 7.669, 22.888], [8.816, 5.185, 24.649], [1.528, 8.076, 18.33], [6.961, 3.717, 18.812], [8.814, 9.077, 20.895], [5.319, 2.743, 24.702], [3.565, 5.142, 22.696], [0.015, 5.215, 20.529], [7.165, 6.415, 19.087], [7.066, 5.143, 22.694], [3.568, 2.42, 22.888], [5.316, 5.184, 24.652], [3.567, 3.891, 24.279], [8.82, 2.743, 24.705], [1.816, 1.308, 23.174], [5.453, 3.836, 20.79], [5.319, 7.994, 24.702], [7.069, 3.891, 24.277], [1.818, 5.186, 24.658], [4.131, 5.947, 18.854], [6.056, 9.956, 13.999], [4.018, 6.71, 15.972], [2.263, 3.127, 17.291], [1.3, 0.373, 13.775], [1.873, 6.518, 17.061], [0.404, 1.535, 16.165], [7.208, 8.991, 18.888], [2.298, 4.329, 14.692], [8.452, 5.041, 16.398], [5.137, 1.508, 13.182], [1.995, 9.345, 16.882], [7.181, 3.887, 16.741], [0.606, 4.557, 16.823], [6.985, 2.839, 15.38], [4.496, 8.736, 14.943], [4.514, 10.062, 17.062], [10.134, 9.045, 18.594], [8.772, 0.187, 16.968], [3.488, 8.58, 18.948], [8.795, 3.938, 20.723], [1.225, 0.143, 15.454], [4.143, 2.786, 15.493]]}, "structure_after_r2SCAN": {"cell_angstrom": [10.5, 10.5, 30.0], "elements": "Si O Si Si Si O O O O Si O O Si O O O O O Si O O Si O O Si Si O Si O Si O O O O Si O O Si O Si O O O Si Si O Si Si Si O Si O O O Si O O O O O O O O Si O O O O O Si O O O Hf Hf Hf Hf Hf Hf O Hf O Hf O O O O O Hf Hf O O O O Hf O O O Hf O O O O O Hf O O O O Hf Hf Hf Hf O O O O O O O O Hf O Hf O O O Hf O O O O Hf O O O O Hf O Hf O O Hf O O Nd Nd O O O O O O O O O Mo Nd O O Nd O Nd O O Mo Nd", "tags": "11110110001110111110001100100110001001000111100100111100011001000011011112122121111121212221122221111212121121221211221111211221112211222222122211111111111111111111111", "positions_angstrom": [[9.195, 8.604, 11.886], [9.518, 10.16, 11.929], [6.336, 7.709, 11.73], [2.451, 7.567, 9.516], [8.864, 7.868, 6.453], [10.129, 2.186, 11.987], [1.697, 6.95, 10.809], [5.533, 2.681, 6.79], [7.373, 4.471, 6.15], [2.384, 2.802, 9.006], [2.444, 8.923, 12.355], [9.444, 4.116, 10.457], [5.37, 4.93, 11.821], [10.433, 10.126, 8.681], [4.607, 10.519, 10.989], [8.806, 1.231, 9.897], [9.143, 8.06, 10.361], [3.296, 1.75, 9.776], [7.955, 7.423, 9.465], [9.747, 3.645, 5.502], [7.304, 3.575, 8.594], [9.928, 2.061, 5.882], [6.187, 6.235, 12.314], [10.42, 7.853, 12.619], [4.35, 5.27, 8.91], [6.373, 3.944, 7.301], [3.123, 8.968, 9.918], [0.784, 9.171, 7.669], [3.167, 4.187, 8.791], [2.396, 4.879, 13.165], [1.236, 4.275, 12.149], [6.188, 0.344, 5.772], [8.029, 0.079, 7.617], [1.421, 7.861, 8.355], [0.255, 3.434, 11.17], [2.064, 2.247, 7.543], [4.922, 0.519, 8.124], [6.192, 2.176, 11.975], [10.311, 8.581, 6.532], [8.949, 4.845, 6.283], [3.718, 6.763, 8.99], [2.036, 6.468, 13.338], [7.646, 8.393, 12.487], [8.553, 4.494, 9.162], [4.72, 1.032, 9.708], [1.906, 10.106, 6.986], [2.13, 1.106, 6.409], [9.016, 1.126, 11.506], [5.07, 1.144, 6.624], [5.334, 5.141, 7.642], [3.714, 9.248, 11.386], [4.926, 8.403, 12.095], [5.846, 1.99, 10.363], [7.856, 5.851, 9.663], [7.746, 10.481, 6.011], [3.649, 1.097, 5.826], [9.071, 6.394, 5.778], [5.176, 5.012, 10.242], [6.412, 3.766, 12.159], [9.815, 1.931, 7.511], [0.899, 1.515, 5.411], [4.139, 0.606, 15.497], [9.45, 4.824, 7.84], [9.256, 0.728, 8.45], [8.181, 7.773, 7.938], [7.981, 8.925, 5.572], [3.908, 4.782, 12.499], [7.576, 1.329, 12.2], [8.751, 1.072, 5.294], [1.498, 7.584, 12.315], [6.561, 7.94, 10.14], [1.068, 2.954, 9.874], [2.551, 0.941, 20.834], [7.838, 9.049, 24.148], [6.137, 7.418, 19.128], [9.588, 6.465, 23.049], [6.085, 1.213, 23.047], [4.466, 4.962, 20.417], [6.085, 6.462, 23.05], [11.172, 6.353, 18.791], [7.83, 4.899, 20.414], [10.855, 9.756, 15.548], [9.558, 2.322, 19.236], [2.614, 5.821, 20.83], [2.584, 10.344, 24.518], [6.022, 0.952, 20.879], [0.84, 5.056, 22.57], [11.214, 1.058, 18.938], [0.837, 9.052, 24.149], [2.585, 6.463, 23.054], [0.833, 10.305, 22.565], [4.284, 0.758, 18.825], [3.953, 3.161, 19.752], [4.334, 10.3, 22.563], [0.836, 3.799, 24.151], [7.837, 2.326, 22.759], [2.584, 2.65, 24.574], [6.124, 6.254, 20.952], [9.537, 7.627, 19.324], [6.041, 2.123, 17.227], [9.648, 6.298, 20.935], [9.587, 7.9, 24.576], [9.282, 2.186, 17.196], [6.085, 10.342, 24.52], [7.787, 10.131, 20.47], [0.837, 7.582, 22.759], [1.084, 3.6, 19.012], [9.556, 1.026, 20.91], [9.584, 10.342, 24.524], [4.19, 9.97, 20.43], [9.587, 1.214, 23.048], [4.336, 9.049, 24.147], [0.77, 10.186, 20.426], [2.586, 7.903, 24.577], [6.073, 8.979, 20.502], [6.342, 4.555, 16.114], [7.838, 10.299, 22.563], [4.335, 7.575, 22.762], [7.831, 1.049, 19.042], [6.223, 7.756, 17.195], [2.352, 8.916, 20.304], [6.036, 2.263, 19.248], [0.836, 2.333, 22.756], [2.599, 2.095, 18.747], [7.182, 10.235, 15.734], [7.837, 7.576, 22.76], [9.583, 5.091, 24.52], [2.275, 8.031, 18.278], [7.753, 3.599, 18.709], [9.581, 8.972, 20.802], [6.086, 2.65, 24.573], [4.332, 5.048, 22.567], [0.768, 5.088, 20.399], [7.941, 6.352, 19.015], [7.834, 5.05, 22.565], [4.335, 2.326, 22.76], [6.084, 5.091, 24.523], [4.335, 3.798, 24.15], [9.588, 2.65, 24.576], [2.583, 1.215, 23.045], [6.192, 3.745, 20.642], [6.086, 7.901, 24.574], [7.836, 3.797, 24.148], [2.586, 5.092, 24.53], [4.894, 5.845, 18.717], [5.92, 10.069, 13.969], [4.837, 6.504, 16.102], [3.167, 3.331, 17.235], [2.118, 0.54, 13.932], [2.648, 6.535, 16.969], [1.549, 1.586, 16.449], [8.063, 8.961, 18.727], [2.489, 4.272, 14.633], [9.237, 4.714, 16.408], [5.216, 1.724, 13.141], [2.734, 9.377, 16.884], [7.892, 3.583, 16.48], [1.339, 4.673, 16.806], [7.865, 2.676, 15.04], [4.888, 8.421, 14.973], [5.243, 9.902, 17.06], [10.904, 8.948, 18.503], [9.047, -0.091, 16.91], [4.259, 8.503, 18.867], [9.571, 3.816, 20.586], [1.943, 0.121, 15.565], [4.615, 2.77, 15.506]]}, "notes_on_the_results": {"known_limit": "Where our DFT code holds a lanthanide's 4f shell in the core, it uses pslibrary's PAW files with an added f projector. That projector was set by agreement with VASP, so a repeat in VASP isn't wholly independent. "}, "run_times": ["melt and quench of 2 cells with the learned potential PET-MAD, 64 runs (167 atoms): 3,159 to 6,174 s each on 4 vCPUs (AMD EPYC).", "r²SCAN relaxation in our DFT code, 128 runs (167 atoms): 173 to 892 s each on 16 vCPUs (AMD EPYC, Intel Xeon).", "HSE06 single point in our DFT code, 4 runs (167 atoms): 528 to 905 s each on 16 vCPUs (AMD EPYC)."]}